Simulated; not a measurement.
{"film": "amorphous Ga₂O₃", "guest": "Mn", "charge": "+3", "method": "Plane-wave PAW DFT in our DFT code, at Γ, in fixed periodic cells with one added atom of the guest. Many starts were proposed by a learned potential, and r²SCAN found every structure here, with a cutoff of 330 eV, coarse grids and a held total spin. Energies are single points at those structures, with a free spin and the program's search for lower electronic states, in r²SCAN, r²SCAN+rVV10 and PBEsol at 570 eV, and in HSE06 and DD-PBE0 at 510 eV. (The cutoffs are smooth, and the program's warnings quote their upper ends, 10% higher.) Another method may prefer another site, spin or path than r²SCAN's. DD-PBE0 is PBE0 with 1/ε∞ of exact exchange, here 0.29. A full shell with a wide gap was tested for a magnetic state only in r²SCAN. There is no spin–orbit coupling, and no thermal or zero-point term. A cell's highest filled and lowest empty Kohn–Sham levels are given where they lie at the guest, shifted for its images, which can put them outside the gap.", "cells": "The film is modelled by 6 periodic cells, with no surface, which were chosen from 8 for a low energy and a wide gap. First the learned potential PET-MAD-S 1.6 quenched them from the melt at a median rate of about 50 K/ps, with springs to keep hot anions from pairing. r²SCAN, in an earlier build of our DFT code, then aged each by keeping whichever of over 100 local disturbances lowered it, and r²SCAN+rVV10 relaxed it to zero stress. This record uses 2 of them.", "check_against_measurements": "This film and charge haven't been checked. In the method's main check, which it missed, singly charged ions' barriers in SiO₂ and As₂Se₃ were about a quarter too low. Six looser comparisons were from 56% too low to 31% too high, and four disputed or doubtful measurements were missed by factors of 2 to 9.", "known_errors": "Cells' barriers scatter by a median 21% of their mean. A missed chain leaves a barrier too high, and a missed site too low. Searched twice as hard from another seed, 11 barriers under 2.8 eV moved by a mean of 7% (37% at worst). Higher ones are usually too high: 11 moved by a mean of 12% (39% at worst), mostly downwards. The RPA, at r²SCAN's structures, differed from 113 full shells' barriers by a mean of 4%, and VASP's r²SCAN from 14 barriers by 1%. In cells four times as large, 9 barriers at charge +1 moved by a mean of 1.4%, and 3 other saddles weren't found again. Real films have rarer and deeper traps, and other defects, than a few small cells do.", "film_alone": {"atoms_in_a_cell": {"Ga": 42, "O": 63}, "density_g_per_cm3": 5.33, "r²SCAN_permittivity_at_Γ_as_a_median_of_three_cells": {"static": 11.27, "optical": 3.47}, "gap_at_Γ_eV": {"r²SCAN": 2.6, "r²SCAN+rVV10": 2.55, "PBEsol": 1.95, "HSE06": 3.78, "DD-PBE0": 4.93}}, "definitions": "A cell's barrier is the highest top on the lowest chain of hops found that takes the guest from its lowest site to a site at least 10 Å away, and counts from the lowest site. The search, in r²SCAN, pulled the guest from the low sites in many directions, ran elastic bands between some of them, converged the saddles that mattered, and relaxed to both sides of each. The other methods were run only at the first site and r²SCAN's one or two highest tops, so they can miss their own highest. It's that atom's own barrier, with no field and no other defect. The charge is the whole cell's, and the barrier has no correction for its images. The film's strain energy is that of its atoms as they stand, with the guest taken away, over the untouched film. Its lasting change compares the last site with the first, each emptied and relaxed. Two of the film's atoms count as bonded up to 0.33 Å over their covalent radii's sum, unless both are Si, Ge, B or P and they share two or more N, O or C neighbours. A bond is listed as broken or made only if their distance also changes by over 0.5 Å, and a metal's contacts with metals, Si or Ge aren't listed.", "this_charge's_mean_energy_over_the_stablest_at_mid-gap_eV": {"r²SCAN": 0.0, "HSE06": 0.0}, "methods_spread_percent_of_r²SCAN's": 13, "methods_agree_on_the_cells'_order": true, "rates": {"about": "log₁₀ of the rate a second of such a move, from each method's mean barrier, with an assumed prefactor of 10¹³ a second, no field, and the film and the charge unchanged. An error of 0.2 eV is 1.5 powers of ten at 400 °C.", "100 °C": {"r²SCAN": -39.5, "r²SCAN+rVV10": -39.4, "PBEsol": -35.4, "HSE06": -41.2, "DD-PBE0": -42.1, "r²SCAN's_slowest_and_fastest_cells": [-45.3, -33.9]}, "400 °C": {"r²SCAN": -16.1, "r²SCAN+rVV10": -16.0, "PBEsol": -13.8, "HSE06": -17.0, "DD-PBE0": -17.5, "r²SCAN's_slowest_and_fastest_cells": [-19.3, -13.0]}}, "by_cell": {"cell 1": {"search": "9 paths that a learned potential proposed, 494 pulls and 10 bands met 229 sites and 47 converged saddles, in 18,589 force calls, of which the last 9,238 gained little or nothing.", "r²SCAN": {"lowest_site": {"film's_bonds_changed": {"broken": {"Ga–O": 6}, "made": {"Ga–O": 3}}, "neighbours_Å": "O 1.84, O 1.86, O 1.87, O 1.96", "guest's_Bader_charge_e": 1.78, "cell's_moment_μB": 4.0, "guest's_Hirshfeld_moment_μB": 3.67, "film's_strain_energy_eV": 5.58, "atoms_within_3.6_Å_of_the_guest_xyz": "O 0.67 -1.26 -1.17; O 0.21 -1.26 1.35; O -0.80 1.23 1.16; O -0.40 1.36 -1.34; O -2.46 -0.75 -0.74; Ga -2.14 0.76 -1.77; Ga 0.75 -2.79 0.25; Ga -0.87 2.77 -0.15; Ga -0.96 -1.19 2.77; Ga 1.82 -0.86 -2.53; Ga -2.80 1.03 1.40; O -1.04 -3.27 -0.24; O -2.80 1.99 -0.42; O -2.69 -0.69 2.13"}, "highest_top": {"distance_from_the_lowest_site_Å": 9.3, "film's_bonds_changed_since_then": {"broken": {"Ga–O": 9}, "made": {"Ga–O": 8}}, "neighbours_Å": "O 1.82, O 1.82, O 1.84, O 2.25", "guest's_Bader_charge_e": 1.67, "cell's_moment_μB": 4.0, "guest's_Hirshfeld_moment_μB": 3.56, "highest_filled_level": {"over_the_film's_valence_edge_eV": -0.8, "share_on_the_guest": 0.42}, "lowest_empty_level": {"over_the_film's_valence_edge_eV": 0.73, "share_on_the_guest": 0.55}, "film's_strain_energy_eV": 6.45, "atoms_within_3.6_Å_of_the_guest_xyz": "O 1.40 0.11 -1.15; O -0.73 1.62 -0.37; O -0.38 -1.48 1.02; O -1.00 -1.03 -1.73; Ga -2.33 1.28 0.58; Ga 0.78 2.21 -1.42; Ga -1.00 -2.56 -0.48; Ga 1.30 -1.76 1.81; Ga 0.51 -0.48 -2.77; O -1.59 1.21 2.25; O 2.00 2.35 -0.01; O 2.78 -0.86 1.04; O -3.12 -0.26 -0.05; O 0.84 -2.98 -0.73; Ga 3.11 0.91 0.33; O 0.31 1.32 -3.05; O 0.93 1.93 2.69; Ga -2.89 -0.88 -1.88"}, "hops": [{"top_eV": 2.68, "neighbours_at_the_top_Å": "O 1.88, O 1.90, O 1.98, O 2.03, O 2.29", "next_site_eV": 1.92, "neighbours_there_Å": "O 1.90, O 1.92, O 1.96, O 1.97, O 2.21", "guest_moves_Å": 2.0, "film's_largest_move_Å": 1.8, "lesser_sites_passed": 1}, {"top_eV": 3.35, "neighbours_at_the_top_Å": "O 1.88, O 1.90, O 2.06, O 2.42", "next_site_eV": 2.03, "neighbours_there_Å": "O 1.74, O 1.96, O 2.00, O 2.17", "guest_moves_Å": 1.9, "film's_largest_move_Å": 1.3, "lesser_sites_passed": 2}, {"top_eV": 3.13, "neighbours_at_the_top_Å": "O 1.73, O 1.99, O 2.11, O 2.34, O 2.60", "next_site_eV": 1.53, "neighbours_there_Å": "O 1.90, O 1.94, O 1.98, O 1.99, O 2.15", "guest_moves_Å": 4.1, "film's_largest_move_Å": 1.6, "lesser_sites_passed": 5}, {"top_eV": 4.19, "neighbours_at_the_top_Å": "O 1.75, O 1.90, O 2.06, O 2.07, O 2.33, O 2.46", "next_site_eV": 1.32, "neighbours_there_Å": "O 1.83, O 1.86, O 1.90, O 2.08, O 2.08", "guest_moves_Å": 3.0, "film's_largest_move_Å": 2.4, "lesser_sites_passed": 2}, {"top_eV": 3.85, "neighbours_at_the_top_Å": "O 1.76, O 1.87, O 2.07, O 2.24", "next_site_eV": 2.92, "neighbours_there_Å": "O 1.85, O 1.89, O 1.93, O 1.98, O 2.23, O 2.63", "guest_moves_Å": 2.3, "film's_largest_move_Å": 1.5, "lesser_sites_passed": 2}, {"top_eV": 4.32, "neighbours_at_the_top_Å": "O 1.82, O 1.82, O 1.84, O 2.25", "next_site_eV": 3.21, "neighbours_there_Å": "O 1.82, O 1.93, O 1.97, O 2.06, O 2.09, O 2.59", "guest_moves_Å": 3.1, "film's_largest_move_Å": 1.8, "lesser_sites_passed": 4}], "film's_bonds_changed_at_the_end": {"broken": {"Ga–O": 7}, "made": {"Ga–O": 5}}, "lasting_change_in_the_film_eV": -0.98}}, "cell 2": {"search": "15 paths that a learned potential proposed, 387 pulls and 23 bands met 263 sites and 70 converged saddles, in 20,939 force calls, of which the last 5,476 gained little or nothing. It had gone on from a lower site that was found after it first ended.", "r²SCAN": {"lowest_site": {"film's_bonds_changed": {"broken": {"Ga–O": 21}, "made": {"Ga–O": 16}}, "neighbours_Å": "O 1.86, O 1.87, O 1.92, O 1.93, O 2.33", "guest's_Bader_charge_e": 1.75, "cell's_moment_μB": 4.0, "guest's_Hirshfeld_moment_μB": 3.55, "highest_filled_level": {"over_the_film's_valence_edge_eV": -0.1, "share_on_the_guest": 0.5}, "film's_strain_energy_eV": 4.74, "atoms_within_3.6_Å_of_the_guest_xyz": "O 0.92 1.37 -0.86; O -0.88 -1.53 0.60; O -0.48 0.71 1.72; O 1.62 -1.04 0.04; O -1.43 0.86 -1.62; Ga 0.23 0.52 -2.61; Ga -1.05 -1.03 2.50; Ga 2.02 -1.04 1.84; Ga 1.90 -2.00 -1.62; Ga -0.84 -3.09 -0.34; Ga -0.92 2.49 1.89; O 1.83 -0.45 -2.66; Ga 2.66 1.89 -1.06; Ga -1.52 2.74 -1.40; O 0.75 -1.74 2.92; O -2.07 2.89 0.38; O -2.98 -0.75 1.86"}, "highest_top": {"distance_from_the_lowest_site_Å": 7.3, "film's_bonds_changed_since_then": {"broken": {"Ga–O": 10}, "made": {"Ga–O": 11}}, "neighbours_Å": "O 1.77, O 1.87, O 1.91, O 1.96, O 2.39", "guest's_Bader_charge_e": 1.73, "cell's_moment_μB": 4.0, "guest's_Hirshfeld_moment_μB": 3.53, "highest_filled_level": {"over_the_film's_valence_edge_eV": 0.14, "share_on_the_guest": 0.51}, "film's_strain_energy_eV": 7.83, "atoms_within_3.6_Å_of_the_guest_xyz": "O -1.77 0.08 -0.03; O 0.38 1.57 -0.93; O 1.87 -0.38 -0.12; O -0.04 -0.13 1.95; O -0.21 -2.13 -1.05; Ga 1.40 -1.58 -1.64; Ga 1.51 -1.12 1.95; Ga -2.08 1.74 0.78; Ga 2.36 1.46 -0.80; O -1.69 0.36 -2.62; Ga -2.71 -1.22 1.02; Ga -1.00 2.13 -2.10; O -0.80 2.61 1.70; O 1.27 -0.50 -3.13; O 1.29 -2.88 1.41; O -1.72 -2.77 1.20; Ga -0.21 -3.56 0.20; O -2.83 0.57 2.13"}, "hops": [{"top_eV": 1.01, "neighbours_at_the_top_Å": "O 1.84, O 1.85, O 1.88, O 1.92", "next_site_eV": 0.35, "neighbours_there_Å": "O 1.90, O 1.91, O 1.97, O 2.03, O 2.13, O 2.52", "guest_moves_Å": 1.5, "film's_largest_move_Å": 1.6, "lesser_sites_passed": 1}, {"top_eV": 2.94, "neighbours_at_the_top_Å": "O 1.81, O 1.90, O 1.93, O 1.97, O 2.15", "next_site_eV": 1.02, "neighbours_there_Å": "O 1.81, O 1.90, O 1.97, O 1.97, O 2.25, O 2.32", "guest_moves_Å": 2.5, "film's_largest_move_Å": 2.2, "lesser_sites_passed": 1}, {"top_eV": 2.05, "neighbours_at_the_top_Å": "O 1.76, O 1.89, O 1.99, O 1.99", "next_site_eV": 0.78, "neighbours_there_Å": "O 1.77, O 1.89, O 1.96, O 2.01", "guest_moves_Å": 2.6, "film's_largest_move_Å": 1.6}, {"top_eV": 1.3, "neighbours_at_the_top_Å": "O 1.76, O 1.82, O 1.86", "next_site_eV": 0.6, "neighbours_there_Å": "O 1.85, O 1.88, O 1.89, O 1.91", "guest_moves_Å": 3.2, "film's_largest_move_Å": 2.2, "lesser_sites_passed": 3}, {"neighbours_at_the_top_Å": "O 1.77, O 1.87, O 1.91, O 1.96, O 2.39", "next_site_eV": 1.46, "neighbours_there_Å": "O 1.89, O 1.94, O 1.96, O 1.97, O 1.99, O 2.31", "guest_moves_Å": 3.9, "film's_largest_move_Å": 1.0, "lesser_sites_passed": 1}, {"top_eV": 3.4, "neighbours_at_the_top_Å": "O 1.83, O 1.87, O 1.90, O 1.99, O 2.46", "next_site_eV": 2.23, "neighbours_there_Å": "O 1.84, O 1.90, O 2.05, O 2.05, O 2.33", "guest_moves_Å": 4.1, "film's_largest_move_Å": 1.0, "lesser_sites_passed": 2}], "film's_bonds_changed_at_the_end": {"broken": {"Ga–O": 7}, "made": {"Ga–O": 7}}, "lasting_change_in_the_film_eV": -0.9}}}, "run_times": ["further relaxations at one charge, in r²SCAN at the searches' cutoff, in our DFT code, 2 runs (106 atoms): 107 to 124 s each on one H100.", "a stretch of the search for hops, in r²SCAN at the searches' cutoff, in our DFT code, 7 runs (106 atoms): 556 to 1,748 s each on one H100.", "searches for saddles and their ends with a learned potential, and not DFT, 6 runs (106 atoms): 261 to 549 s each on one shared H100.", "saddles from proposed paths, in r²SCAN at the searches' cutoff, in our DFT code, 3 runs (106 atoms): 205 to 288 s each on one H100.", "single points in r²SCAN, with the search for lower states, in our DFT code, 9 runs (105 to 106 atoms): 47 to 793 s each on 8 vCPUs (AMD EPYC 9755).", "single points in r²SCAN, then r²SCAN+rVV10, then PBEsol, with the search for lower states, in our DFT code, 6 runs (106 atoms): 191 to 328 s each on 8 vCPUs (AMD EPYC 9755).", "single points in HSE06, then DD-PBE0, with the search for lower states, in our DFT code, 6 runs (106 atoms): 29 to 54 s each on one H100.", "relaxations of the film with the guest taken out, in r²SCAN at the searches' cutoff, in our DFT code, 3 runs (105 atoms): 184 to 523 s each on 4 vCPUs (AMD EPYC 9755).", "bands that could complete a lower chain, in r²SCAN at the searches' cutoff, in our DFT code (106 atoms): 74 s on one H100."]}